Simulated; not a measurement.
{"formula": "RbBeSnCl5", "space_group": "C2/c", "property": "relaxed structure and formation energy", "method": {"name": "r²SCAN+rVV10", "program": "dft"}, "notes": ["A learned potential took the relaxation's first steps, and DFT finished it. No distortion of lower symmetry was looked for, except any that an order of spins or orbitals brings, so the crystal may be unstable against one.", "The values with spin–orbit coupling rest on a further run, with no atom moved. All the others leave it out.", "The hull is built from a list of measured and predicted phases of these elements, in the same method. Most of those were relaxed by a learned potential and then loosely by DFT, which in a few left the potential's cell as it was.", "A label such as Cl1 counts that element's sites, in the structure's order.", "The formation energy is relative to bcc Rb, hcp Be, grey Sn and Cl₂ molecules.", "Our list of phases has no other structure of this formula, so none was compared.", "The gap of a halide in r²SCAN+rVV10 is typically 25 to 35% too narrow, by our tests."], "structure": {"cell": {"a": 8.85, "b": 12.005, "c": 9.508, "beta": 115.33}, "sites": [["Rb", "4e", 0, 0.362, 0.25], ["Be", "4e", 0, 0.6905, 0.25], ["Sn", "4a", 0, 0, 0], ["Cl", "4e", 0, 0.1037, 0.25], ["Cl", "8f", 0.1162, 0.2151, 0.6479], ["Cl", "8f", 0.1667, 0.4082, 0.9243]], "relaxed_in": "r²SCAN+rVV10", "before_relaxation": {"source": "a calculated one from the Alexandria database", "space_group": "C2/c", "cell": {"a": 9.081, "b": 12.029, "c": 9.979, "beta": 114.83}, "sites": [["Rb", "4e", 0, 0.3549, 0.25], ["Be", "4e", 0, 0.6894, 0.25], ["Sn", "4a", 0, 0, 0], ["Cl", "4e", 0, 0.092, 0.25], ["Cl", "8f", 0.1097, 0.2157, 0.6469], ["Cl", "8f", 0.1662, 0.4106, 0.9103]]}}, "values": {"formation_energy_eV_per_atom": -1.641, "energy_above_hull_meV_per_atom": 75, "cohesive_energy_eV_per_atom": 3.48, "band_gap_eV": 2.99, "gap_is_direct": false, "least_direct_gap_eV": 3.23, "density_g_per_cm3": 2.84, "volume_Å3_per_atom": 28.53, "magnetic_order": "none", "formation_energy_with_spin_orbit_eV_per_atom": -1.637, "band_gap_with_spin_orbit_eV": 2.94, "least_direct_gap_with_spin_orbit_eV": 3.17, "dimensions_of_bonding": 3, "is_polar": false, "nearest_neighbours_Å": {"Be–Cl": 2.03, "Sn–Cl": 2.68, "Rb–Cl": 3.1}, "neighbours": {"Rb": "9 Cl (5 at 3.10 to 3.24 and 4 at 3.89 to 4.00 Å) and 1 Be at 3.94 Å", "Be": "4 Cl (2 at 2.03 and 2 at 2.06 Å) [BeCl₄ tetrahedron, angles 106 to 112°]", "Sn": "6 Cl (2 at 2.68, 2 at 2.91 and 2 at 2.94 Å) [SnCl₆ octahedron, angles 83 to 97°]", "Cl1": "2 Sn at 2.68 Å (125° apart) and 1 Rb at 3.10 Å", "Cl2": "1 Be at 2.03 Å, 1 Sn at 2.91 Å and 2 Rb at 3.24 and 3.89 Å", "Cl3": "1 Be at 2.06 Å, 1 Sn at 2.94 Å and 2 Rb at 3.23 and 4.00 Å"}, "lowest_mixture_of_other_formulas": [{"formula": "RbBeCl3", "space_group": "C2/m", "share_of_atoms": 0.625, "formation_energy_eV_per_atom": -2.015, "structure_is_from": "OQMD"}, {"formula": "SnCl2", "space_group": "Pnma", "share_of_atoms": 0.375, "formation_energy_eV_per_atom": -1.218, "structure_is_from": "the Materials Project"}], "energy_above_that_mixture_meV_per_atom": 75}, "notes_on_the_results": {"notes": ["Through its 4 Cl, Be shares corners with 4 Sn. Through its 6 Cl, Sn shares corners with 4 Be and 2 Sn (Sn–Cl–Sn 125°). That count leaves out Rb.", "No moments survive from a start with parallel spins.", "The band gap is indirect, from the zone-boundary point k = (0, 1, 0) to Γ. The least direct gap lies at the zone-boundary point k = (0.5, 0.5, 0). Here k is in the reciprocal axes of the conventional cell."], "on_the_method": {"known_error": "On compounds with a large volume per atom in our tests, it missed measured formation enthalpies by 0.06 eV per atom and volumes by 1.7% on average. Its competing phases and elements may have used any of our builds. Put on one zero, their energies agreed within 0.13 meV per atom in nine of ten, but about one magnetic run in fifty ended in another state."}}, "run_times": {"relaxation_and_ground_state": ["The learned potential PET-MAD, first guess at the structure, which DFT may not use (16 atoms): 13 s on 4 vCPUs (AMD EPYC).", "r²SCAN+rVV10 single point, 2 runs (16 atoms): 5 s (100 k-points) and 6 s (3×3×3 k-mesh, spin-polarised) on 16 vCPUs.", "r²SCAN+rVV10 single point (16 atoms, 16 k-points): 4 s on 4 vCPUs (AMD EPYC).", "r²SCAN+rVV10 relaxation (16 atoms, 3×3×3 k-mesh, 5 steps): 8 s on 16 vCPUs (Intel Xeon).", "r²SCAN+rVV10 single point with band energies, 2 runs (16 atoms, 3×3×3 k-mesh): 11 s (bands at 33 k-points) and 13 s (bands at 73 k-points) on 16 vCPUs (Intel Xeon).", "r²SCAN+rVV10+SOC single point with band energies (16 atoms, 16 k-points, bands at 10 k-points): 15 s on 16 vCPUs (Intel Xeon).", "Together these used 17 vCPU-minutes."]}}